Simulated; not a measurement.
{"formula": "Sc3Mg3PtAu2", "space_group": "P-62m", "property": "optical response and colour of a metal", "method": {"name": "r²SCAN", "program": "dft", "known_error": "In our tests on 21 metals, its reflectance near 633 nm missed the measured one by 4 percentage points in the median, but by 19 to 28 in copper, TiN and AuAl₂, and in an earlier test by 38 in VN."}, "notes": ["The spectrum is that of independent particles, without local fields or spin–orbit coupling. The free electrons' damping isn't calculated, but taken as 0.1 eV. The transitions between bands are smeared by 0.1 eV, and their lifetimes, which would smooth peaks and dips, are left out.", "A reflectance is a flat surface's at normal incidence, and the colour is that of its mirror reflection in daylight. They and ε are means over polarisations. The film is free-standing and has that mean ε, and the sunlight is AM1.5G. The sphere is far smaller than the wavelength, and a value for a range is a mean over photon energy.", "r²SCAN puts the filled d bands of Au too high, so any transitions from them begin too low, in a true metal by some tenths of an eV.", "The lowest plasmon is taken as the first energy at which ε₁ rises through zero with an ε₂ under 2, or under 5 if that zero is sharp. The strongest peak of energy loss can lie far higher."], "values": {"unscreened_plasma_energy_of_free_electrons_eV": 3.54, "least_unscreened_plasma_energy_over_polarisations_eV": 2.6, "polarisation_of_plasmon_and_onset": "along c", "lowest_plasmon_eV": 4.29, "interband_onset_eV": null, "width_of_clear_window_above_plasmon_eV": 0.0, "reflectance_percent": {"450 nm": 51, "550 nm": 51, "633 nm": 61, "650 nm": 63}, "permittivity_at_633_nm": {"ε1": -7.7, "ε2": 13}, "interband_ε2": {"0.5 eV": 78, "0.75 eV": 61, "1 eV": 26, "1.25 eV": 24, "1.5 eV": 24, "2 eV": 12, "3 eV": 7.3, "5 eV": 8.9}, "plasmonic_quality_−ε1/ε2_at_633_nm": 0.58, "colour_CIELAB": {"L*": 78, "a*": 4, "b*": 3, "C*": 5}, "sunlight_absorbed_by_an_opaque_piece_percent": 38, "daylight_through_a_10_nm_film_percent": 34, "width_of_hyperbolic_range_eV": 0.0, "absorption_of_a_small_sphere_in_water_um2_per_um3": {"400 to 700 nm": 25, "700 to 1350 nm": 5.6}, "mean_interband_ε2_from_800_to_2500_nm": 38}, "structure": {"cell": {"a": 7.075, "c": 4.101}, "sites": [["Sc", "3f", 0.4027, 0, 0], ["Mg", "3g", 0.753, 0, 0.5], ["Pt", "1a", 0, 0, 0], ["Au", "2d", "1/3", "2/3", 0.5]], "relaxed_in": "r²SCAN", "starting_structure": "a calculated one from the Open Quantum Materials Database"}, "ground_state": {"method": "r²SCAN", "program": "dft", "energy_above_hull_meV_per_atom": 22, "magnetic_order": "none"}, "notes_on_the_results": {"notes": ["The free electrons' plasma energy is 3.54 eV (2.6 across c and 4.9 along c). The plasmon is given for light polarised along c, where the crystal conducts best. That polarisation's ε₁ first rises through zero at 2.42 eV, but with an ε₂ of 9.7 that is too damped to count as a plasmon. The lowest zero that is sharp, or has little loss, is the plasmon at 4.29 eV. By axis, the lowest plasmons are: none under 8 eV (a zero at 0.56 eV is too damped) across c and 4.29 eV (a zero at 2.42 eV is too damped) along c.", "Up to 8 eV, the mean ε₂ of the transitions between bands has local peaks of 9.1 at 3.9 eV and 8.9 at 5.0 eV. For light polarised along c, the ε₂ of the transitions between bands is already over 1 at 0.3 eV, the lowest energy that is looked at, so no onset is given. It is over 1 at the plasmon, so no clear window, in which it would stay under 1, opens there.", "At 633 nm, depending on the polarisation, it reflects 63% across c and 56% along c, a contrast of 7 points.", "Between 0.5 and 5 eV, a small sphere of it in water absorbs with its most prominent peak at 4.44 eV, where its cross-section for each volume is 67 μm² per μm³ and ε is −1.6 + 5.6i for the polarisation that absorbs most. The sphere's plasmon needs ε₁ near −3.5 and a small ε₂.", "From 4.30 eV to 4.56 eV, ε₁ is negative for one polarisation and positive for another, and that is the widest of several such stretches. But to count as hyperbolic it has to be larger in size than ε₂ in both, and no such range is 0.05 eV wide. Within that stretch it comes nearest at 4.43 eV, where ε is −1.8 + 5.7i across c and 1.4 + 4.7i along c."]}, "run_times": {"this_property": ["r²SCAN single point with independent-particle optics (9 atoms, 396 k-points, 134 bands, k·p interpolation between the k-points): 79 s on 4 vCPUs (AMD EPYC)."]}}